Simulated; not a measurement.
{"property": "how strain changes a hop's barrier", "host": "zinc-blende InP", "formula": "InP", "defect": "an interstitial Ar", "symbol": "Ar_i", "method": "Plane-wave PAW DFT, in a supercell of 256 sites with one k-point away from Γ, Gaussian smearing of 0.01 eV and no symmetry, at 0 K and without vibrations, dispersion or spin–orbit coupling. The starts are the lowest form and the highest saddle of the lowest path for long-range travel that a search with elastic bands had found in r²SCAN, without strain and with an older build. r²SCAN relaxed the atoms to 0.005 eV/Å without strain, and to 0.01 at each strain of the series. The saddle, to twice those forces, came from a minimum-mode search that tested its curvature and order once but not its ends, and was mostly followed by relaxations across that mode and our own Newton steps along it. HSE06 and PBEsol each moved the atoms again, without strain. Each method has its own lattice and elastic constants, and its cutoff's middle is 450 eV in r²SCAN, 390 eV in HSE06 and 390 eV in PBEsol. Each relaxed cell was searched for lower electronic states. A strained one starts from the unstrained structure and magnetic order, so another form may come lower under strain. Dipoles come from the stress less the perfect supercell's, averaged over the defect's own symmetry.", "known_error": "This kind missed its check against measurements. The main methods missed five measured migration volumes, all small, by 93% of their mean size on average. Only one was in a host with a gap, germanium, where r²SCAN has the right sign but over twice the size. No saddle's anisotropy was checked. A migration volume can depend on the supercell's size, mostly in oxides and Ge. In r²SCAN a larger supercell changed 13 of 77 migration volumes by over 10% and 0.5 Å³, with a median of 19% among those. Ten of them were among the 32 in oxides, and two among the five in Ge.", "definitions": "Strain and stress are positive in tension. The conventional cell's a lies along x and its b in the plane of x and y, and tensors are listed as xx, yy, zz, yz, xz and xy. The elastic dipole is minus the formation energy's slope in the strain, with the atoms' chemical potentials fixed. The relaxation volume is that energy's slope in the pressure, where 1 Å³ is 6.24 meV/GPa. It's the crystal's change of volume at a fixed number of sites. An atom's listed neighbours are only its nearest, and may leave out bonds that are over about a tenth longer. The barrier is the saddle's energy over the lowest form's, which needn't lie beside it, and leaves out the defect's formation. The migration dipole is the saddle's less the mean over the lowest form's orientations, and a positive migration volume means that pressure raises the barrier. Under biaxial strain the crystal is a film on the named plane with a free face, and under uniaxial stress a bar along the named direction with free sides, both by linear elasticity. Slopes are for the printed orientation under each equivalent plane or direction. The series takes at each sign the one that lowers the energy most, as if the defect could turn, and does so for the form and the saddle separately, so it gives the easiest copy of this hop, which needn't be enough for long-range travel. The barrier's slopes hold only while a strain splits the lowest form's orientations by less than kT.", "notes": ["Another saddle on the path lay within 0.15 eV of this one, and could become the highest under strain.", "This charge needn't be the stable one at a given Fermi level."], "host_crystal": {"space_group": "F-43m", "a_b_c_Å": {"r²SCAN": [5.907, 5.907, 5.907], "HSE06": [5.902, 5.902, 5.902], "PBEsol": [5.878, 5.878, 5.878]}, "volume_per_atom_Å3": {"r²SCAN": 25.76, "HSE06": 25.7, "PBEsol": 25.39}, "bulk_modulus_GPa": {"r²SCAN": 68, "HSE06": 69, "PBEsol": 67}, "elastic_constants_in_r²SCAN_GPa": {"C11": 98, "C12": 53, "C44": 46}, "band_gap_eV": {"r²SCAN": 1.03, "HSE06": 1.36, "PBEsol": 0.57}, "gap_under_pressure_meV_per_GPa": {"r²SCAN": 85.5, "HSE06": 88.5, "PBEsol": 80.2}}, "lowest_form": {"charge": 0, "net_spin_μB": 0, "structure_in_r²SCAN": {"point_group_within_0.04_Å": "-43m", "in_words": "One Ar lies between the sites, with 4 In at 2.77 Å and 6 P at 3.03 Å.", "nearest_atoms_Å": ["Ar 0.00 0.00 0.00", "In -1.60 1.60 1.60", "In 1.60 -1.60 1.60", "In -1.60 -1.60 -1.60", "In 1.60 1.60 -1.60", "P 0.00 0.00 -3.03", "P 0.00 -3.03 0.00", "P 3.03 0.00 0.00", "P -3.03 0.00 0.00", "P 0.00 3.03 0.00", "P 0.00 0.00 3.03"]}, "Bader_charges_and_volumes_in_r²SCAN": "Ar -0.13 e and 17.8 Å³; the perfect host's In +0.98 e and 21.6 Å³; the perfect host's P -0.98 e and 30.0 Å³", "elastic_dipole_eV": {"r²SCAN": [11.0, 11.0, 11.0, 0.0, 0.0, 0.0], "HSE06": [10.8, 10.8, 10.8, 0.0, 0.0, 0.0], "PBEsol": [10.2, 10.2, 10.2, 0.0, 0.0, 0.0]}, "relaxation_volume_Å3": {"r²SCAN": 25.8, "HSE06": 25.0, "PBEsol": 24.5}}, "saddle": {"charge": 0, "net_spin_μB": 0, "structure_in_r²SCAN": {"point_group_within_0.04_Å": "m", "in_words": "One Ar lies between the sites, with 2 In at 2.70 to 2.83 Å, 5 P at 3.02 to 3.21 Å and 2 In at 3.07 Å. One In has 3 P at 2.47 to 2.56 Å and 1 Ar at 2.70 Å, and lies 0.94 Å from a site of In, which in the perfect crystal has 4 neighbours at a mean 2.56 Å. The host's other largest moves are P by 0.99 Å, In by 0.39 Å and P by 0.32 Å.", "nearest_atoms_Å": ["In 0.16 0.95 -0.95", "Ar -0.16 -0.95 0.95", "P 2.18 1.96 -1.96", "P -0.98 2.04 1.06", "P -0.98 -1.06 -2.04", "In 0.75 -2.84 2.84", "P 2.68 -1.67 1.68", "In -2.35 -2.62 -0.40", "In -2.35 0.40 2.62", "P -0.83 -1.15 4.08", "P -0.83 -4.08 1.15", "P 2.21 -4.27 4.27"]}, "Bader_charges_and_volumes_in_r²SCAN": "Ar -0.11 e and 20.7 Å³; In +0.97 e and 22.8 Å³", "elastic_dipole_eV": {"r²SCAN": [12.2, 13.8, 13.8, -3.6, 3.3, -3.3], "HSE06": [12.1, 13.7, 13.7, -3.7, 3.4, -3.4], "PBEsol": [11.5, 12.9, 12.9, -3.1, 2.7, -2.7]}, "relaxation_volume_Å3": {"r²SCAN": 31.1, "HSE06": 30.5, "PBEsol": 29.8}}, "hop": {"largest_moves_between_its_ends": "P by (0.8, -0.9, 0.9) Å, Ar by (1.4, 0.3, -0.3) Å and In by (-0.7, 0.5, -0.6) Å", "barrier_eV": {"r²SCAN": 1.01, "HSE06": 1.02, "PBEsol": 0.96}, "migration_dipole_eV": {"r²SCAN": [1.2, 2.8, 2.8, -3.6, 3.3, -3.3], "HSE06": [1.3, 2.9, 2.9, -3.7, 3.4, -3.4], "PBEsol": [1.3, 2.7, 2.7, -3.1, 2.7, -2.7]}, "migration_volume_Å3": {"r²SCAN": 5.3, "HSE06": 5.5, "PBEsol": 5.3}, "slopes_of_the_barrier": {"meV_per_%_of_biaxial_strain": {"(0 0 1), (0 1 0)": {"r²SCAN": -10, "HSE06": -11, "PBEsol": -10}, "(1 0 0)": {"r²SCAN": -42, "HSE06": -44, "PBEsol": -39}}, "meV_per_%_of_strain_under_uniaxial_stress": {"[1 1 0], [1 0 -1]": {"r²SCAN": 28, "HSE06": 28, "PBEsol": 23}, "[1 -1 0], [1 0 1]": {"r²SCAN": -38, "HSE06": -39, "PBEsol": -32}, "[0 1 1]": {"r²SCAN": 15, "HSE06": 16, "PBEsol": 12}, "[0 1 -1]": {"r²SCAN": -57, "HSE06": -60, "PBEsol": -51}}}, "classical_rates_with_an_assumed_prefactor_of_1e13_per_s": {"at_400_°C": {"log10_of_hops_per_s": {"r²SCAN": 5.4, "HSE06": 5.4, "PBEsol": 5.8}, "factor_at_1_GPa_of_pressure": {"r²SCAN": 0.57, "HSE06": 0.55, "PBEsol": 0.56}, "range_of_the_methods_in_decades": 0.4}}}, "agreement_of_the_methods": "Each of the defect's volumes and slopes has 3 methods. Of the 9 that aren't close to zero, they agree on every sign, and their range is a median 14% of the largest size.", "series_in_r²SCAN": {"hydrostatic_pressure": {"volume_change_%": [-1.5, 0.0, 1.5], "pressure_GPa": [1.06, 0.0, -0.99], "lowest_form": {"change_in_formation_energy_meV": [168, 0, -162], "mean_distance_from_Ar_to_its_4_nearest_In_Å": [2.755, 2.766, 2.778]}, "saddle": {"change_in_formation_energy_meV": [201, 0, -196], "mean_distance_from_Ar_to_its_2_nearest_In_Å": [2.755, 2.766, 2.777]}, "barrier_eV": [1.046, 1.013, 0.979]}, "biaxial_strain_on_(0 0 1)_unless_another_is_named": {"strain_%": [-2.0, -1.0, 0.0, 1.0, 2.0], "stress_GPa": [-1.98, -0.96, 0.0, 0.9, 1.75], "volume_change_per_unit_strain": 0.91, "lowest_form": {"change_in_formation_energy_meV": [214, 104, 0, -96, -186], "mean_distance_from_Ar_to_its_4_nearest_In_Å": [2.753, 2.759, 2.766, 2.774, 2.781]}, "saddle": {"plane": ["(0 0 1)", "(0 0 1)", null, "(1 0 0)", "(1 0 0)"], "change_in_formation_energy_meV": [218, 109, 0, -145, -294], "mean_distance_from_Ar_to_its_2_nearest_In_Å": [2.762, 2.764, 2.766, 2.781, 2.797]}, "barrier_eV": [1.016, 1.019, 1.013, 0.965, 0.905]}, "uniaxial_stress_along_[1 1 0]_unless_another_is_named": {"strain_%": [-1.0, 0.0, 1.0], "stress_GPa": [-0.94, 0.0, 0.91], "volume_change_per_unit_strain": 0.45, "lowest_form": {"change_in_formation_energy_meV": [50, 0, -49], "mean_distance_from_Ar_to_its_4_nearest_In_Å": [2.763, 2.766, 2.77]}, "saddle": {"direction": ["[1 1 0]", null, "[0 1 -1]"], "change_in_formation_energy_meV": [20, 0, -107], "mean_distance_from_Ar_to_its_2_nearest_In_Å": [2.766, 2.766, 2.782]}, "barrier_eV": [0.983, 1.013, 0.956]}}, "run_times": ["r²SCAN relaxation and search for lower states of the perfect supercell, in the DFT code (256 atoms): 167 s on 32 vCPUs (AMD EPYC).", "r²SCAN relaxation and search for lower states, in the DFT code (257 atoms): 334 s on 32 vCPUs (Intel Xeon 6975P-C).", "r²SCAN relaxations and searches for lower states under strain of the perfect supercell, in the DFT code, 5 runs (256 atoms): 262 to 556 s each on 32 vCPUs (AMD EPYC).", "r²SCAN relaxations and searches for lower states under strain, in the DFT code (257 atoms): 2,033 s on 32 vCPUs (Intel Xeon 6975P-C).", "r²SCAN saddle search and search for lower states, in the DFT code (257 atoms): 1,153 s on 32 vCPUs (Intel Xeon 6975P-C).", "r²SCAN saddle searches and searches for lower states under strain, in the DFT code (257 atoms): 2,588 s on 32 vCPUs (AMD EPYC 9755).", "HSE06 relaxation and search for lower states of the perfect supercell, in the DFT code (256 atoms): 72 s on one H200.", "HSE06 relaxation and search for lower states, in the DFT code (257 atoms): 67 s on one H100.", "HSE06 saddle search and search for lower states, in the DFT code (257 atoms): 99 s on one H100.", "PBEsol relaxation and search for lower states of the perfect supercell, in the DFT code (256 atoms): 129 s on 32 vCPUs (AMD EPYC).", "PBEsol relaxation and search for lower states, in the DFT code (257 atoms): 209 s on 32 vCPUs (AMD EPYC 9755).", "PBEsol saddle search and search for lower states, in the DFT code (257 atoms): 465 s on 32 vCPUs (Intel Xeon 6975P-C)."]}